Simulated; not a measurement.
{"material": "amorphous SiO₂/largely crystalline HfO₂ with an oxide layer of 50% Pr and 50% Ti, at 3.6×10¹⁴ cations/cm²", "family": "thinner and thicker dipole layers between amorphous silica and largely crystalline hafnia", "design": {"dopant": "Pr", "codopant": "Ti", "share": 50, "cations": 4}, "added_cations_1e14_per_cm2": {"Pr": 1.81, "Ti": 1.81}, "method": "Learned potentials made this structure. NEP89 quenched the two films, and PET-MAD relaxed them, and then, with every mass set to 25 u, melted the middle of the stack at 5000 K, held it at 3200 K for 4.5 ps, cooled it to 1400 K in 9 ps and then to 100 K, and relaxed it. r²SCAN in our DFT code at 500 eV (PAW, Γ point, dipole correction) then relaxed it for up to 12 steps, towards 0.12 eV/Å. Atoms tagged 0 stayed where the potentials put them, and those tagged 2 moved as one body. The undoped stacks' and crystalline oxides' values were calculated beforehand in our DFT code, with the same PAW files. A threshold shift is the vacuum step of a blank, which is the same stack with a layer of HfO₂, less this stack's. The learned potential is poor for open 4f shells, so it melted La in place of Pr, and only the DFT relaxation tells the two apart. There Pr is trivalent, with its 4f electrons held in the core, so their levels are left out of the gap. The blank's layer has as many cations as this one. What HSE06 adds to the blank is taken from a blank with eight. No cell was tested for whether bonds still join the silica to the hafnia.", "check_against_measurements": "At this dose the method failed its check. With La, Al and Y, mean shifts from the blank were 0.165 V off, where predicting no shift gives 0.166, though the three came out in the measured order. From the stack with no layer, which wasn't the check's zero, they were 0.05 V off. The measured values were interpolated or scaled from other doses, and the other elements and quantities are unchecked at this one. No measured shift was compared for Pr. Measured with Ti alone, in other stacks: about +0.25 V for 1 nm of its oxide (Maeng et al., Applied Physics Letters 96, 082905, 2010).", "limits": "There is no silicon channel, gate metal or fixed charge, and the layer was put at the interface by hand. The potentials have no explicit long-range electrostatics. PET-MAD's energies favour large dipoles more than r²SCAN's do, so it probably exaggerates differences between layers. The slab's free faces can set its gap. The melt's height is fixed by an assumed volume for each oxide, which the added thickness mostly repeats.", "note": "This is one small glass. Its step scatters from glass to glass by 0.6 to 1.2 V, depending on the layer, so only the mean of many is a prediction. A state's shares are as our DFT code divides it among the atoms, and another division would give other shares.", "caution": "Some of these results are doubtful; see the notes after them.", "zero_of_the_shifts": "The blank only adds HfO₂ to HfO₂, which should shift nothing, yet its vacuum step lies 0.21 ± 0.05 V from that of the stack with no layer, for an unknown cause. So the zero of these shifts is unsure by about that much, and those from the blank were mostly more negative than the measured ones.", "threshold_shift_of_all_cells_V": {"mean": -0.266, "standard_error": 0.067, "cells": 128, "mean_from_the_stack_with_no_layer": -0.053}, "r2SCAN": {"vacuum_step_hafnia_less_silica_eV": -1.657, "slab_gap_eV": 3.459, "highest_filled_state_shares": {"Si": 0.03, "O": 0.95, "Hf": 0.0, "Ti": 0.0, "Pr": 0.02}, "lowest_empty_state_shares": {"Si": 0.0, "O": 0.25, "Hf": 0.07, "Ti": 0.66, "Pr": 0.01}, "threshold_shift_V": -0.507, "largest_force_left_eV_per_angstrom": 0.119, "dopants": {"Pr": {"effective_coordination_number": 5.17, "oxygen_bond_angstrom": 2.409, "share_of_its_oxygens_on_Si": 0.58, "share_of_its_oxygens_on_Hf": 0.58}, "Ti": {"effective_coordination_number": 4.64, "oxygen_bond_angstrom": 1.895, "share_of_its_oxygens_on_Si": 0.1, "share_of_its_oxygens_on_Hf": 0.9}}, "Si_O_Si_bridges": 44, "oxygens_on_one_Si": 8, "O_O_bonds": 0}, "structure_from_the_learned_potentials": {"cell_angstrom": [10.5, 10.5, 28.0], "elements": "Si Si O O Si O Si O O O O O Si O O O Si O O O O Si O O Si O O O O O Si O O O O O O Si O O Si O O O Si O O O O O O Si O Si O O O Si O Si Si O Si Si Si Si Si O Si O Si O O O O Hf O Hf O O Hf O O Hf Hf Hf O Hf Hf O Hf O O O O O O O O Hf Hf O O O Hf Hf O Hf O O O O O Hf O O Hf Hf O O O Hf O O O O O Hf O O O Hf Hf O O O O Hf Hf Hf O O O O Ti Pr O O O O O Ti O O Pr", "tags": "11101100101010010100111100111001100011101110011100100000011110100000011022212222111112112111122221212221221222112112221111211121112221221121212111111111111", "positions_angstrom": [[10.063, 7.781, 11.674], [10.406, 4.939, 11.307], [9.523, 7.779, 10.111], [8.092, 8.083, 7.884], [0.236, 2.973, 9.195], [9.382, 8.975, 17.034], [3.524, 4.917, 7.91], [3.116, 3.634, 6.965], [3.788, 9.672, 16.622], [4.098, 6.416, 5.418], [4.336, 3.186, 11.797], [0.769, 2.7, 5.989], [10.097, 10.49, 12.912], [2.774, 8.664, 6.388], [2.64, 6.227, 7.551], [7.64, 1.623, 9.841], [5.498, 5.743, 6.05], [0.513, 4.44, 9.866], [1.29, 6.825, 5.462], [4.812, 10.078, 5.982], [5.055, 9.586, 10.475], [4.583, 4.488, 10.787], [0.479, 6.421, 11.699], [3.29, 0.892, 10.909], [6.309, 0.128, 6.176], [5.06, 5.32, 7.556], [6.658, 8.876, 12.532], [4.246, 5.71, 11.748], [3.611, 4.479, 9.472], [6.863, 2.955, 7.619], [2.055, 2.389, 6.945], [5.096, 1.652, 9.32], [4.177, 9.168, 13.114], [10.346, 6.828, 7.803], [1.585, 2.335, 8.503], [8.13, 5.674, 8.897], [9.289, 10.442, 14.319], [8.682, 1.663, 11.078], [5.535, 0.806, 12.321], [6.619, 6.899, 5.994], [0.395, 2.978, 13.731], [10.093, 2.112, 10.379], [6.966, 6.794, 10.97], [3.594, 10.123, 8.417], [2.75, 7.057, 6.157], [8.772, 4.893, 11.225], [6.178, 4.4, 10.334], [9.048, 0.188, 11.664], [6.418, 1.572, 5.417], [9.166, 7.465, 5.562], [8.162, 2.444, 12.382], [3.431, 10.082, 6.811], [10.021, 4.987, 6.052], [7.791, 7.989, 6.277], [2.642, 0.963, 6.447], [6.151, 4.342, 5.443], [6.517, 0.387, 7.761], [5.351, 9.674, 12.069], [0.327, 9.099, 12.338], [4.251, 0.303, 9.715], [4.103, 1.627, 12.123], [9.66, 3.036, 7.972], [7.47, 5.381, 10.367], [9.029, 7.041, 8.723], [10.364, 6.546, 6.192], [6.956, 3.012, 5.986], [6.589, 1.735, 8.646], [8.534, 3.008, 5.59], [9.867, 3.431, 6.397], [0.384, 3.937, 12.455], [7.24, 7.341, 12.482], [7.341, 9.453, 5.724], [5.923, 7.321, 22.577], [8.315, 9.07, 20.57], [3.116, 0.32, 22.524], [5.393, 3.829, 17.231], [5.594, 2.071, 20.766], [9.732, 0.317, 21.055], [5.922, 0.321, 22.577], [3.066, 9.072, 20.568], [5.512, 7.157, 17.279], [1.626, 3.682, 18.147], [1.636, 7.31, 18.805], [2.704, 1.97, 18.474], [10.463, 3.968, 16.809], [7.067, 9.07, 22.154], [6.582, 5.486, 16.877], [8.113, 2.093, 18.455], [4.481, 7.321, 21.05], [4.182, 7.482, 18.791], [2.777, 9.087, 18.419], [4.147, 2.026, 17.05], [1.22, 5.801, 16.884], [5.594, 5.57, 20.765], [3.065, 2.072, 20.568], [0.674, 0.317, 22.581], [3.065, 5.574, 20.568], [9.524, 1.955, 16.995], [8.364, 3.822, 22.529], [8.058, 5.495, 18.439], [1.819, 5.568, 22.155], [5.923, 3.822, 22.579], [0.344, 9.069, 20.767], [3.374, 1.387, 13.549], [7.068, 5.57, 22.156], [1.818, 2.068, 22.155], [1.717, 3.527, 14.601], [7.068, 2.07, 22.156], [0.673, 3.819, 22.583], [3.114, 3.82, 22.523], [9.513, 7.257, 18.922], [1.576, 0.27, 18.746], [8.315, 2.072, 20.571], [8.007, 9.031, 18.485], [0.494, 1.406, 13.188], [3.115, 7.321, 22.526], [9.731, 7.318, 21.056], [4.482, 3.822, 21.051], [4.18, 0.271, 18.915], [9.48, 3.84, 18.778], [6.905, 3.781, 18.703], [2.657, 5.501, 18.402], [0.343, 5.568, 20.768], [5.736, 0.162, 15.163], [1.296, 8.884, 16.96], [6.394, 9.02, 17.164], [0.342, 2.069, 20.77], [5.533, 0.385, 17.284], [4.112, 3.801, 18.901], [1.689, 1.514, 16.535], [0.675, 7.318, 22.58], [1.82, 9.067, 22.154], [9.731, 3.818, 21.056], [4.69, 3.621, 15.194], [8.364, 7.321, 22.53], [8.364, 0.319, 22.528], [6.983, 0.38, 18.707], [0.149, 0.174, 17.242], [4.482, 0.322, 21.052], [3.125, 2.318, 15.22], [5.593, 9.071, 20.765], [9.466, 0.281, 18.922], [8.315, 5.573, 20.57], [6.991, 7.217, 18.736], [0.251, 7.346, 17.492], [4.521, 5.688, 13.931], [9.757, 3.285, 14.863], [6.576, 6.352, 13.539], [6.716, 2.122, 16.808], [9.308, 5.604, 16.865], [4.937, 7.622, 15.343], [4.558, 9.32, 14.919], [8.83, 7.526, 12.69], [4.061, 5.555, 17.005], [7.729, 1.596, 14.41]]}, "structure_after_r2SCAN": {"cell_angstrom": [10.5, 10.5, 28.0], "elements": "Si Si O O Si O Si O O O O O Si O O O Si O O O O Si O O Si O O O O O Si O O O O O O Si O O Si O O O Si O O O O O O Si O Si O O O Si O Si Si O Si Si Si Si Si O Si O Si O O O O Hf O Hf O O Hf O O Hf Hf Hf O Hf Hf O Hf O O O O O O O O Hf Hf O O O Hf Hf O Hf O O O O O Hf O O Hf Hf O O O Hf O O O O O Hf O O O Hf Hf O O O O Hf Hf Hf O O O O Ti Pr O O O O O Ti O O Pr", "tags": "11101100101010010100111100111001100011101110011100100000011110100000011022212222111112112111122221212221221222112112221111211121112221221121212111111111111", "positions_angstrom": [[10.053, 7.729, 11.64], [10.309, 4.862, 11.319], [9.532, 7.779, 10.091], [8.092, 8.083, 7.884], [0.207, 2.877, 9.207], [8.868, 8.385, 16.669], [3.524, 4.917, 7.91], [3.116, 3.634, 6.965], [3.339, 9.115, 16.296], [4.098, 6.416, 5.418], [4.351, 3.139, 11.773], [0.769, 2.7, 5.989], [10.038, 10.302, 12.928], [2.774, 8.664, 6.388], [2.64, 6.227, 7.551], [7.616, 1.535, 9.844], [5.498, 5.743, 6.05], [0.452, 4.325, 9.924], [1.29, 6.825, 5.462], [4.812, 10.078, 5.982], [5.143, 9.63, 10.409], [4.566, 4.449, 10.732], [0.394, 6.334, 11.703], [3.268, 0.875, 10.787], [6.309, 0.128, 6.176], [5.06, 5.32, 7.556], [6.51, 8.794, 12.592], [4.278, 5.66, 11.71], [3.568, 4.445, 9.456], [6.863, 2.955, 7.619], [2.055, 2.389, 6.945], [5.093, 1.694, 9.292], [3.928, 9.022, 12.827], [10.346, 6.828, 7.803], [1.585, 2.335, 8.503], [8.13, 5.674, 8.897], [9.379, 10.125, 14.417], [8.64, 1.533, 11.086], [5.392, 0.727, 12.395], [6.619, 6.899, 5.994], [-0.047, 2.798, 13.644], [10.063, 1.933, 10.357], [6.944, 6.795, 10.951], [3.594, 10.123, 8.417], [2.75, 7.057, 6.157], [8.685, 4.846, 11.232], [6.158, 4.371, 10.277], [8.874, 0.048, 11.787], [6.418, 1.572, 5.417], [9.166, 7.465, 5.562], [8.1, 2.334, 12.362], [3.431, 10.082, 6.811], [10.021, 4.987, 6.052], [7.791, 7.989, 6.277], [2.642, 0.963, 6.447], [6.151, 4.342, 5.443], [6.517, 0.387, 7.761], [5.232, 9.591, 12.026], [0.361, 9.033, 12.272], [4.292, 0.314, 9.659], [3.997, 1.582, 12.05], [9.66, 3.036, 7.972], [7.428, 5.378, 10.339], [9.029, 7.041, 8.723], [10.364, 6.546, 6.192], [6.956, 3.012, 5.986], [6.589, 1.735, 8.646], [8.534, 3.008, 5.59], [9.867, 3.431, 6.397], [0.234, 3.856, 12.491], [7.22, 7.304, 12.479], [7.341, 9.453, 5.724], [5.421, 6.754, 22.234], [7.814, 8.502, 20.227], [2.614, -0.247, 22.181], [4.957, 3.288, 16.971], [5.092, 1.503, 20.423], [9.23, -0.25, 20.712], [5.421, -0.246, 22.234], [2.564, 8.504, 20.224], [5.037, 6.618, 16.998], [1.21, 3.099, 17.809], [1.126, 6.776, 18.489], [2.199, 1.341, 18.146], [10.068, 3.516, 16.522], [6.565, 8.502, 21.811], [6.138, 4.955, 16.507], [7.695, 1.53, 18.102], [3.979, 6.753, 20.707], [3.668, 6.901, 18.47], [2.246, 8.526, 18.066], [3.699, 1.502, 16.757], [0.794, 5.262, 16.611], [5.092, 5.002, 20.422], [2.563, 1.504, 20.225], [0.172, -0.25, 22.237], [2.563, 5.006, 20.225], [9.056, 1.41, 16.601], [7.862, 3.254, 22.186], [7.6, 4.97, 18.1], [1.317, 5.0, 21.812], [5.421, 3.254, 22.236], [-0.158, 8.502, 20.424], [3.015, 1.303, 13.281], [6.566, 5.002, 21.812], [1.316, 1.501, 21.812], [1.114, 3.217, 14.779], [6.566, 1.502, 21.812], [0.171, 3.251, 22.24], [2.612, 3.253, 22.18], [9.007, 6.735, 18.603], [1.058, -0.32, 18.357], [7.813, 1.504, 20.228], [7.541, 8.491, 18.151], [0.287, 1.275, 13.119], [2.613, 6.754, 22.183], [9.229, 6.751, 20.712], [3.98, 3.254, 20.708], [3.674, -0.294, 18.58], [9.032, 3.297, 18.442], [6.476, 3.239, 18.378], [2.218, 4.964, 18.086], [-0.159, 5.001, 20.425], [5.393, -0.394, 14.925], [0.817, 8.292, 16.569], [5.903, 8.474, 16.89], [-0.159, 1.501, 20.427], [5.071, -0.141, 16.991], [3.659, 3.27, 18.597], [1.296, 0.868, 16.169], [0.173, 6.751, 22.237], [1.318, 8.5, 21.811], [9.229, 3.251, 20.713], [4.329, 3.118, 14.957], [7.862, 6.753, 22.187], [7.862, -0.248, 22.185], [6.499, -0.145, 18.397], [-0.357, -0.408, 16.714], [3.981, -0.246, 20.709], [2.635, 1.97, 15.02], [5.091, 8.504, 20.421], [8.976, -0.285, 18.517], [7.813, 5.005, 20.227], [6.494, 6.651, 18.428], [-0.249, 6.789, 17.154], [4.817, 5.141, 13.799], [9.197, 2.989, 14.65], [6.742, 6.227, 13.53], [6.297, 1.583, 16.472], [8.9, 5.165, 16.578], [4.513, 7.074, 15.023], [4.183, 8.809, 14.643], [8.798, 7.617, 12.644], [3.632, 5.005, 16.705], [7.48, 1.133, 14.262]]}, "notes_on_the_results": {"known_limit": "Where our DFT code holds a lanthanide's 4f shell in the core, it uses pslibrary's PAW files with an added f projector. That projector was set by agreement with VASP, so a repeat in VASP isn't wholly independent. "}, "run_times": ["melt and quench of 2 cells with the learned potential PET-MAD, 64 runs (155 atoms): 2,982 to 7,378 s each on 4 vCPUs (AMD EPYC, Intel Xeon).", "r²SCAN relaxation in our DFT code, 128 runs (155 atoms): 131 to 1,157 s each on 16 vCPUs (AMD EPYC, Intel Xeon).", "HSE06 single point in our DFT code, 4 runs (155 atoms): 582 to 663 s each on 16 vCPUs (AMD EPYC)."]}